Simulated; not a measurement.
{"formula": "CuReO3F2", "space_group": "P2_1/m", "property": "relaxed structure and formation energy", "method": {"name": "r²SCAN", "program": "our DFT code", "known_error": "On oxides and halides in our tests, it missed measured formation enthalpies by 0.07 eV per atom and volumes by 1% on average. Its competing phases and elements may have used any of our builds. Put on one zero, their energies agreed within 0.13 meV per atom in nine of ten, but about one magnetic run in fifty ended in another state."}, "notes": ["The values with spin–orbit coupling rest on a further run, with no atom moved. All the others leave it out. In our tests on six compounds, our DFT code and VASP differed by 0.01 eV per atom on average in the coupling's effect on the formation energy.", "The hull is built from a list of measured and predicted phases of these elements, in the same method. Most of those were relaxed by a learned potential and then loosely by DFT, which in a few left the potential's cell as it was.", "In our tests the cohesive energies of 22 transition metals missed by 0.4 eV per atom on average, and a compound carries its elements' errors in proportion.", "A label such as O1 counts that element's sites, in the structure's order.", "The formation energy is relative to fcc Cu, hcp Re, O₂ molecules and F₂ molecules.", "Our list of phases has no other structure of this formula, so none was compared.", "r²SCAN binds monovalent Cu in oxides too weakly against divalent Cu and the metal, by about 0.1 eV for each Cu atom in our test against measurement. So it makes Cu₂O unstable against CuO and Cu, though the real one is stable.", "r²SCAN puts Cu's and Ag's filled d levels too high, so such a compound's gap is typically 0.8 to 1.5 eV too narrow, and can close."], "caution": "Some of these results are doubtful; see the notes after them.", "values": {"formation_energy_eV_per_atom": -1.759, "energy_above_hull_meV_per_atom": 35, "cohesive_energy_eV_per_atom": 4.86, "band_gap_eV": 0.41, "gap_is_direct": false, "least_direct_gap_eV": 0.55, "density_g_per_cm3": 6.14, "volume_Å3_per_atom": 12.97, "magnetic_order": "none", "formation_energy_with_spin_orbit_eV_per_atom": -1.748, "band_gap_with_spin_orbit_eV": 0.35, "least_direct_gap_with_spin_orbit_eV": 0.49, "dimensions_of_bonding": 3, "is_polar": false, "nearest_neighbours_Å": {"Re–O": 1.74, "Cu–O": 1.83, "Re–F": 1.99}, "neighbours": {"Cu": "2 O at 1.83 Å (180° apart) and 4 F (2 at 2.34 and 2 at 2.41 Å)", "Re": "4 O (2 at 1.74, 1 at 1.78 and 1 at 2.04 Å) and 2 F at 1.99 Å [ReO₄F₂ octahedron, uneven bonds, angles 79 to 100°]", "O1": "2 Re at 1.78 and 2.04 Å (166° apart)", "O2": "1 Re at 1.74 Å and 1 Cu at 1.83 Å (Re–O–Cu 165°)", "F": "1 Re at 1.99 Å and 2 Cu at 2.34 and 2.41 Å"}, "shortest_distances_of_other_pairs_Å": {"Cu–Re": 3.54, "Cu–Cu": 3.78, "Re–Re": 3.78}, "lowest_mixture_of_other_formulas": [{"formula": "ReO3", "space_group": "Pm-3m", "share_of_atoms": 0.571, "formation_energy_eV_per_atom": -1.765, "structure_is_from": "the Materials Project"}, {"formula": "CuF2", "space_group": "P2_1/c", "share_of_atoms": 0.429, "formation_energy_eV_per_atom": -1.833, "structure_is_from": "the Materials Project"}], "energy_above_that_mixture_meV_per_atom": 35}, "structure": {"cell": {"a": 3.784, "b": 9.726, "c": 5.293, "beta": 111.16}, "sites": [["Cu", "2a", 0, 0, 0], ["Re", "2e", 0.3112, 0.25, 0.5211], ["O", "2e", 0.8012, 0.25, 0.5692], ["O", "4f", 0.1561, 0.1126, 0.2982], ["F", "4f", 0.4251, 0.1204, 0.8301]], "relaxed_in": "r²SCAN", "before_relaxation": {"source": "a calculated one, made by putting other elements into a structure from the Materials Project or the Crystallography Open Database and relaxing it with the learned potential PET-OMat", "space_group": "P2_1/m", "cell": {"a": 3.801, "b": 10.056, "c": 5.444, "beta": 110.41}, "sites": [["Cu", "2a", 0, 0, 0], ["Re", "2e", 0.2912, 0.25, 0.498], ["O", "2e", 0.7854, 0.25, 0.538], ["O", "4f", 0.1482, 0.1157, 0.2751], ["F", "4f", 0.4091, 0.122, 0.7988]]}}, "notes_on_the_results": {"notes": ["DFT reaches this structure both by itself and after a learned potential has taken the relaxation's first steps. No distortion of lower symmetry was looked for, except any that an order of spins or orbitals brings, so the crystal may be unstable against one.", "With a gap as narrow as this crystal's, r²SCAN can put the wrong valley lowest, as it does in Ge.", "Through its 2 O and 4 F, Cu shares edges with 2 Cu, and corners with 6 Re. Through its 4 O and 2 F, Re shares corners with 6 Cu and 2 Re (Re–O–Re 166°).", "No lower state came from starting with parallel or opposed spins.", "The band gap is indirect, from the zone-boundary point k = (0.5, 0, −0.5) to the zone-boundary point k = (0, 0, 0.5). The least direct gap lies at the zone-boundary point k = (0, 0, 0.5). Here k is in the reciprocal axes of the conventional cell."]}, "run_times": {"relaxation_and_ground_state": ["Our DFT code, r²SCAN single point, 4 runs (14 atoms): from 12 s (72 k-points, light settings) to 25 s (60 k-points, spin-polarised) on 4 vCPUs (Intel Xeon), summing to 78 s.", "Our DFT code, r²SCAN single point, 3 runs (14 atoms): from 7 s (72 k-points, spin-polarised, light settings) to 12 s (240 k-points) on 16 vCPUs (Intel Xeon), summing to 30 s.", "Our DFT code, r²SCAN relaxation, 4 runs (14 atoms): from 7 s (60 k-points, 3 steps) to 21 s (60 k-points, 9 steps) on 16 vCPUs, summing to 52 s.", "Our DFT code, r²SCAN single point with band energies, 2 runs (14 atoms, 144 k-points): 9 s (bands at 46 k-points) and 14 s (bands at 230 k-points) on 16 vCPUs (Intel Xeon).", "Our DFT code, r²SCAN single point with band energies (14 atoms, 144 k-points, bands at 19 k-points): 28 s on 4 vCPUs (Intel Xeon).", "Our DFT code, r²SCAN+SOC single point with band energies (14 atoms, 72 k-points, bands at 13 k-points): 10 s on 16 vCPUs (Intel Xeon).", "Together these used 38 vCPU-minutes."]}}